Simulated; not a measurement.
{"formula": "InTaO4", "space_group": "P2/c", "property": "relaxed structure and ground state", "method": {"name": "revPBE", "program": "dft", "in_general": "The crystal is relaxed with density functional theory in a plane-wave PAW code, using revPBE, a GGA functional, with spin. DFT starts from a learned potential's guess (PET-MAD or PET-OMat) where that lies near the starting structure, and from the starting structure too where the guess goes far. A few collinear magnetic orders are tried wherever a moment survives, and the relaxation keeps the starting symmetry unless such an order lowers it. All this is at 0 K, for perfectly ordered crystals, without zero-point energy, spin–orbit coupling, a Hubbard U or long-range dispersion forces."}, "structure": {"cell": {"a": 4.912, "b": 5.917, "c": 5.245, "beta": 91.45}, "sites": [["In", "2e", 0, 0.1761, 0.25], ["Ta", "2f", 0.5, 0.6706, 0.25], ["O", "4g", 0.2411, 0.1241, 0.6007], ["O", "4g", 0.288, 0.3957, 0.0633]], "relaxed_in": "revPBE", "starting_structure": "a measured one from the Crystallography Open Database", "before_relaxation": {"space_group": "P2/c", "cell": {"a": 4.83, "b": 5.775, "c": 5.157, "beta": 91.43}, "sites": [["In", "2e", 0, 0.1784, 0.25], ["Ta", "2f", 0.5, 0.674, 0.25], ["O", "4g", 0.2398, 0.1191, 0.5986], ["O", "4g", 0.2848, 0.397, 0.0632]]}}, "values": {"volume_Å3_per_atom": 12.7, "density_g_per_cm3": 7.84, "formation_energy_eV_per_atom": -2.183, "band_gap_eV": 3.49, "least_direct_gap_eV": 3.67, "magnetic_order": "none"}, "measured": ["Measured at an unlisted temperature: a = 4.830 Å, b = 5.775 Å, c = 5.157 Å and β = 91.43° (Malingowski et al., Inorganic Chemistry, 2012; COD 4329321). The relaxed volume is 6.0% larger. In the measured cell, the relaxed fractional coordinates put every atom within 0.04 Å of its measured place."], "notes_on_the_results": {"notes": ["Relaxed InTaO₄: space group P2/c, 12 atoms in the primitive cell, 12.70 Å³ per atom, 7.84 g/cm³", "Neighbours: In has 6 O (2 at 2.17, 2 at 2.18 and 2 at 2.28 Å) [InO₆ octahedron, angles 78 to 107°]. Ta has 6 O (2 at 1.91, 2 at 2.01 and 2 at 2.15 Å) [TaO₆ octahedron, uneven bonds, angles 75 to 101°]. O1 has 1 Ta at 1.91 Å and 2 In at 2.18 and 2.28 Å. O2 has 2 Ta at 2.01 and 2.15 Å and 1 In at 2.17 Å. The shortest Ta–Ta distance is 3.31 Å, In–In 3.35 Å and In–Ta 3.66 Å.", "Formation energy: −2.183 eV per atom, from tetragonal In (space group I4/mmm), bcc Ta (space group Im-3m) and O₂ molecules.", "Magnetism: no moments survive from a start with parallel spins.", "Band gap (revPBE): 3.49 eV, indirect, from a point near k = (0.34, 0, −0.27) to a point near k = (0.13, 0, 0.45). The least direct gap is 3.67 eV, at Γ. Here k is in the reciprocal axes of the conventional cell."]}, "run_times": {"this_calculation": ["revPBE single point, 2 runs (12 atoms): 13 s (256 k-points) and 32 s (72 k-points, spin-polarised) on 4 vCPUs (Intel Xeon).", "revPBE relaxation (12 atoms, 72 k-points, 8 steps): 17 s on 4 vCPUs (AMD EPYC).", "revPBE single point with band energies, 3 runs (12 atoms, 60 k-points): from 4 s (bands at 37 k-points) to 9 s (bands at 149 k-points) on 4 vCPUs, summing to 20 s.", "Together these used 5.5 vCPU-minutes."]}}